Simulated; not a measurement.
{"formula": "Ba6Se5S", "space_group": "C2/m", "property": "band gap", "method": {"name": "HSE06, without phonons or spin–orbit coupling, but for the values that name the coupling", "program": "dft", "known_error": "In our tests on 150 semiconductors to which it gave 1 to 4 eV, HSE06 missed the measured gap by 0.3 eV on average, and was up to about 1 eV too narrow in ionic ones."}, "notes": ["The change that spin–orbit coupling makes to the gap is from HSE06 made self-consistent with it.", "In our tests on 16 gaps under 4 eV, HSE06 with the coupling was 0.2 eV narrower than measured on average, and it can be 1 eV narrower in an ionic crystal.", "Coordinates of k are in the reciprocal axes of the conventional cell."], "values": {"band_gap_eV": 2.84, "gap_type": "indirect", "valence_top_at": "Γ", "conduction_bottom_at": "zone-boundary point k = (0, 1, 0)", "least_direct_gap_eV": 3.06, "least_direct_gap_at": "zone-boundary point k = (0.5, 0.5, −0.5)", "band_gap_with_spin_orbit_eV": 2.7, "conduction_bottom_with_spin_orbit_at": "zone-boundary point k = (0.5, 0.5, −0.5)", "least_direct_gap_with_spin_orbit_eV": 2.89}, "structure": {"cell": {"a": 8.05, "b": 13.943, "c": 8.049, "beta": 109.48}, "sites": [["Ba", "4i", 0.2544, 0, 0.7467], ["Ba", "8j", 0.2465, 0.336, 0.7475], ["Se", "2a", 0, 0, 0], ["Se", "4g", 0, 0.3323, 0], ["Se", "4h", 0, 0.1666, 0.5], ["S", "2d", 0, 0.5, 0.5]], "relaxed_in": "r²SCAN+rVV10", "starting_structure": "a calculated one from the Alexandria database"}, "ground_state": {"method": "r²SCAN+rVV10", "program": "dft", "energy_above_hull_meV_per_atom": 3, "band_gap_eV": 2.32, "magnetic_order": "none"}, "run_times": {"this_property": ["HSE06 single point with band energies, 3 runs (12 atoms): from 14 s (8 k-points, bands at 2 k-points) to 31 s (3×3×3 k-mesh, bands at 4 k-points) on 16 vCPUs (AMD EPYC), summing to 72 s.", "r²SCAN+SOC single point with band energies (12 atoms, 20 k-points, with a search for the band edges over many further k-points): 23 s on 16 vCPUs (AMD EPYC).", "HSE06+SOC single point (12 atoms, 8 k-points): 1.8 min on 16 vCPUs (Intel Xeon).", "r²SCAN single point, 2 runs (12 atoms): 13 s (3×3×3 k-mesh) and 20 s (96 k-points) on 4 vCPUs (AMD EPYC).", "r²SCAN single point with band energies, 2 runs (12 atoms, 3×3×3 k-mesh): 11 s (bands at 47 k-points) and 13 s (bands at 75 k-points) on 16 vCPUs (AMD EPYC).", "r²SCAN single point with band energies (12 atoms, 3×3×3 k-mesh, bands at 17 k-points): 18 s on 4 vCPUs (AMD EPYC).", "Together these used 64 vCPU-minutes."]}}